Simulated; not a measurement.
{"subject": "Diffusion of one Cu adatom on Co(0001) with Pd in a quarter of its top layer", "series": ["Adatoms on Co(0001) with Pd in a quarter of its top layer, in which the adatom changes", "Cu adatoms on Co(0001), with a solute in a quarter of its top layer, in which the solute changes"], "substrate": "The cell has Co₆₀Pd₄ and one adatom, in 10.06 × 10.06 Å at 60°, and is 22.0 Å high. It was cut from the hcp crystal (a = 2.516 Å in RPBE, and r²SCAN+rVV10's c/a of 1.626), with close-packed rows along x, and its lowest 32 atoms are held. The added element's arrangement is a chosen model, p(2×2), and wasn't compared with others, such as mixed, clustered or misfitted ones. In RPBE the slab's moments of over 0.3 μB are all parallel. The clean slab was relaxed in each semilocal method, also from one random shake, which found nothing lower by over 0.02 eV. No other reconstruction was tried, whatever the real face does.", "method": {"RPBE": "Plane-wave PAW in the DFT code, with a cutoff of 420 eV (the middle of a smooth one), 3 × 3 k-points centred on Γ, Gaussian smearing of 0.15 eV extrapolated to zero, and a dipole correction. Spin is collinear, with a free moment. Each site and saddle is converged to 0.03 eV/Å on DFT's own forces, and each saddle's DFT curvature along its path is negative or nearly zero, unless a doubt says otherwise. Forces had an SCF tolerance of 1e-6 eV an atom, which is looser than the default. Each energy had the default, and the program's search for lower electronic states. In a magnetic slab that search keeps the order of the slab's moments.", "r²SCAN+rVV10": "Converged in the same way at its own lattice constant (-2.1%), with a cutoff of 510 eV. Its points began at RPBE's, and it had no search of its own for other sites or paths.", "search": "The learned potential PET-OMat-S v1.0.0, corrected to this case's 12 RPBE points, proposed the structures. From 10 unlike places it found 2 sites and traced 1 path between sites, and 5 exchanges with one surface atom, of which DFT followed the lowest if it came within about 0.6 eV of the hops. Every energy here is DFT's, but which sites a saddle joins, and the stability of each point in other directions, rest on that corrected potential. An exchange that DFT didn't follow can still end far below the adatom's lowest site.", "left_out": "The energies have no zero-point or thermal part, and no spin–orbit coupling. The cell is neutral, and the surface has no defects but those named."}, "known_errors": ["No measurement on a strained, capped, alloyed or partly covered metal was compared. Against 87 measured barriers on flat faces, mostly of metals, r²SCAN+rVV10's median error is 26% (0.08 eV), more often too high than too low, which misses our mark of 20%. Between cases that share an adatom or a substrate and differ by over 0.1 eV, it has the right order in 169 of 186 pairs, with a mean error of 47% of the mean difference. The measurements have errors too, and those of different laboratories sometimes differ severalfold. On the 67 that all three have, the median errors are 25% in r²SCAN+rVV10, 26% in PBEsol and 19% in RPBE.", "Against 26 measured adsorption energies of metal atoms, nearly all on metals, r²SCAN+rVV10's median error is 26% (0.53 eV; always guessing the measured median gives 15%), and it binds too strongly in 21. That misses our mark of 10%.", "A harder search from other starts, begun on another potential, was made for 24 random cases of this sort. It changed none of 31 barriers by over 0.03 eV, and 2 more had a value in only one of the searches. Rearranged structures are only met by chance, and it met one over 0.1 eV below the usual search's lowest in 1 of those cases. In one its lowest site was 1.6 eV (20%) higher.", "In 15 random cases on flat metals, two more layers with a finer k-mesh and more vacuum changed barriers by a mean of 0.01 eV (2% of their mean size) and at most 0.03 eV, and adsorption energies by a mean of 0.04 eV (1% or less of their mean size) and at most 0.14 eV. In 1 case the larger cell gave no barrier. In one more the two cells' lowest sites were unlike structures, 2.8 eV apart.", "In 11 random cases on flat metals, a wider cell changed barriers by a mean of 0.01 eV (3% of their mean size) and at most 0.07 eV, and adsorption energies by a mean of 0.04 eV (1% of their mean size) and at most 0.11 eV. In one more the two cells' lowest sites were unlike structures, 1.1 eV apart."], "meanings": "An adsorption energy is from the clean slab and the free atom, and is negative where the atom binds. A barrier for hopping is the highest saddle on the lowest route that was found from the adatom's lowest site to a copy of it, less that site's energy. A structure counts as rearranged, and not as a site, if an atom of the slab has left its place, or if the adatom lies over 2 Å below where it would touch the slab from above (by covalent radii).", "energies_eV": {"barrier for hopping, in the easiest direction": {"RPBE": 0.277, "r²SCAN+rVV10": 0.355}, "adsorption energy": {"RPBE": -2.581, "r²SCAN+rVV10": -3.488}}, "rates_per_second": {"about": "At 25, 100, 250 and 400 °C, for crossing one copy of that saddle from the site that its barrier counts from, by transition-state theory with no tunnelling or recrossing. Every method takes RPBE's prefactors, which treat the adatom alone, on a held slab, as a quantum harmonic oscillator. The prefactors haven't been checked against measurements, and an error of 0.1 eV in a barrier changes a rate 49-fold at 25 °C and 5.6-fold at 400 °C.", "hopping, in the easiest direction": {"prefactor": "1.7e12, 1.7e12, 1.7e12, 1.7e12 (from vibrations of 2.1, 2.1 and 5.2 THz at the site, and 2.5 and 5.3 THz across the saddle)", "RPBE": "3.5e7, 3.0e8, 3.6e9, 1.4e10", "r²SCAN+rVV10": "1.7e6, 2.7e7, 6.4e8, 3.7e9"}}, "routes_in_RPBE": {"barrier for hopping, in the easiest direction": "Routes of this height span the whole plane. On the corrected potential one of them has 2 moves, of 2.9 and 2.9 Å, and advances by (2.5, 4.4) Å."}, "sites_and_saddles_in_RPBE": {"lowest site": {"place": "an hcp hollow (above an atom of the second layer)", "nearest_neighbours_A": "3 Co at 2.44", "height_over_the_clean_slab's_outermost_atom_A": 1.62, "most_displaced_atom_of_the_slab": "Pd, by 0.06 Å", "adatom's_Bader_charge_e": 0.02, "adatom's_Hirshfeld_moment_muB_along_the_top_layer's": 0.06, "change_in_the_work_function_eV": -0.33, "atoms_around_the_adatom_A": "Cu 0.00 0.00 0.00; Co 1.28 -0.74 -1.94; Co -0.01 1.48 -1.94; Co -1.29 -0.74 -1.94; Pd 2.50 1.45 -1.55; Pd -0.01 -2.90 -1.55; Pd -2.52 1.45 -1.55; Co -0.01 0.00 -3.91"}, "saddle of the hop": {"energy_over_the_lowest_site_eV": 0.277, "place": "0.6 Å from a bridge", "nearest_neighbours_A": "1 Co at 2.33, 1 Pd at 2.55", "height_over_the_clean_slab's_outermost_atom_A": 1.81, "most_displaced_atom_of_the_slab": "Co, by 0.10 Å", "adatom's_Bader_charge_e": 0.08, "adatom's_Hirshfeld_moment_muB_along_the_top_layer's": 0.04, "change_in_the_work_function_eV": -0.38, "adatom's_rough_share_of_the_motion_along_the_path": 0.97, "atoms_around_the_adatom_A": "Cu 0.00 0.00 0.00; Co -0.35 -0.60 -2.22; Pd 0.92 1.61 -1.74; Co 2.14 -0.58 -2.09; Co -1.59 1.57 -2.09; Co 0.91 -2.77 -2.12; Co -2.86 -0.59 -2.12; Pd -1.60 -2.77 -1.78"}, "other site 1": {"energy_over_the_lowest_site_eV": 0.027, "place": "an fcc hollow (above no atom of the second layer)", "nearest_neighbours_A": "2 Co at 2.45, 1 Co at 2.46", "height_over_the_clean_slab's_outermost_atom_A": 1.63, "most_displaced_atom_of_the_slab": "Pd, by 0.07 Å", "adatom's_Bader_charge_e": 0.03, "adatom's_Hirshfeld_moment_muB_along_the_top_layer's": 0.05, "change_in_the_work_function_eV": -0.33, "atoms_around_the_adatom_A": "Cu 0.00 0.00 0.00; Co -1.27 0.73 -1.96; Co 1.29 0.73 -1.96; Co 0.01 -1.48 -1.96; Pd 0.01 2.88 -1.56; Pd -2.50 -1.46 -1.56; Pd 2.52 -1.46 -1.56; Co 0.01 1.45 -3.90; Co -1.26 -0.74 -3.90; Co 1.27 -0.74 -3.90"}}, "clean_surface": {"work_function_eV": {"RPBE": 4.76, "r²SCAN+rVV10": 5.07}, "top_layer's_d_band_centre_from_the_Fermi_level_eV": {"RPBE": {"Co": -1.4, "Pd": -2.59}}, "largest_Hirshfeld_moment_of_an_atom_muB": {"RPBE": 1.76, "r²SCAN+rVV10": 1.93}}, "free_atom": {"moment_muB": {"RPBE": 1.0, "r²SCAN+rVV10": 1.0}}, "run_times": ["r²SCAN+rVV10 relaxation of a bulk metal in the DFT code (2 atoms): 14 s on 8 vCPUs (AMD EPYC).", "r²SCAN+rVV10 relaxation of a clean slab (64 atoms): 376 s on 16 vCPUs (AMD EPYC).", "RPBE relaxation of a bulk metal in the DFT code (2 atoms): 13 s on 8 vCPUs (AMD EPYC).", "RPBE relaxation of a clean slab, 2 runs (64 atoms): 38 to 314 s each on 16 vCPUs (Intel Xeon).", "search for sites and paths on the learned potential PET-OMat-S v1.0.0 (65 atoms): 241 s on 8 vCPUs (AMD EPYC).", "RPBE single points that steer the search in the DFT code, 5 runs (65 atoms): 68 to 196 s each on 16 vCPUs (AMD EPYC, AMD EPYC 9755, Intel Xeon, Intel Xeon 6975P-C).", "search for sites and paths on the learned potential PET-OMat-S v1.0.0, corrected to the DFT points so far, 2 runs (65 atoms): 146 to 263 s each on 8 vCPUs (AMD EPYC).", "RPBE points that settle a minimum, and its search for lower states, in the DFT code, 2 runs (65 atoms): 140 to 220 s each on 16 vCPUs (AMD EPYC, Intel Xeon 6975P-C).", "RPBE points that settle a saddle, and its search for lower states, in the DFT code (65 atoms): 257 s on 16 vCPUs (AMD EPYC).", "RPBE single point of a clean slab, with the search for lower states, in the DFT code (64 atoms): 189 s on 16 vCPUs (AMD EPYC).", "RPBE states of a free atom in the DFT code (1 atoms): 11 s on 8 vCPUs (AMD EPYC).", "RPBE single points for the adatom's vibrations in the DFT code, 2 runs (65 atoms): 242 to 415 s each on 16 vCPUs (AMD EPYC, AMD EPYC 9755).", "r²SCAN+rVV10 single point of a clean slab, with the search for lower states, in the DFT code (64 atoms): 315 s on 16 vCPUs (AMD EPYC).", "r²SCAN+rVV10 states of a free atom in the DFT code (1 atoms): 30 s on 8 vCPUs (AMD EPYC).", "r²SCAN+rVV10 points that settle a minimum, and its search for lower states, in the DFT code, 2 runs (65 atoms): 855 to 1,248 s each on 16 vCPUs (Intel Xeon).", "r²SCAN+rVV10 points that settle a saddle, and its search for lower states, in the DFT code (65 atoms): 699 s on 16 vCPUs (Intel Xeon)."]}